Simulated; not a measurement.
{"title": "Au dissolved in Ni₂Al₃", "series": ["Au in intermetallic compounds, on a host atom's site", "Guests in Ni₂Al₃, on the Al site", "Guests in Ni₂Al₃, on the Ni site"], "method": "Plane-wave PAW DFT in our DFT code, in a neutral periodic cell of the ideal crystal, of fixed size, at 0 K, with no zero-point energy or spin–orbit coupling. The learned potential PET-MAD-S 1.6 proposed starting structures, and gives none of the values. r²SCAN relaxed them with quicker settings: a 2×2×2 k-mesh, a smearing of 0.2 eV, coarser grids, larger cores for a host's late metals, and plane waves that fade out around 390 eV. r²SCAN's energies are single points at those structures, on a 6×6×6 mesh (interpolated from a coarser one) with that cutoff at 510 eV and a search for lower electronic and magnetic states, and are extrapolated from a smearing of 0.1 eV to none. PBEsol, RPBE and optB86b-vdW gave single points on the coarse mesh, with spin only where r²SCAN has moments and with those structures stretched to each one's own lattice, and take r²SCAN's correction for the mesh.", "definitions": "A solution energy is that of putting one guest atom in the crystal, and is positive where that costs energy. The guest comes from face-centred cubic Au. A removed host atom goes to a reservoir at either of two limits. Each is where the host meets that pure element (face-centred cubic Ni; face-centred cubic Al) or, if that comes first, where the other element's vacancies cost nothing. Each method has its own limits, which are named as in r²SCAN. These are outer bounds, which ignore antisites, the host's other compounds and any that the guest would form. A relaxation volume is by how much the defect would swell the crystal at a fixed shape (which the bulk modulus also assumes), from the cell's pressure. The strain energy is roughly what that swelling would take off the solution energy, and hasn't been taken off. A route's highest saddle includes the making of any vacancy, and so is its activation energy in equilibrium, along its easiest direction. Routes and sites that aren't listed aren't compared, and may be lower.", "known_errors": "These solution energies haven't been checked against measurements. In compounds, activation energies were on average 51% off the measured ones, and 9 of 10 were too high. That misses our mark for the values. In tests, a final mesh 1.6 times as dense moved 9 solution energies by 0.03 eV on average (0.9% of their size, and 0.06 eV at most). Cells of twice the size moved 15 solution energies by 0.05 eV on average (1.4% of their size, and 0.19 eV at most). VASP in our DFT code's place moved 9 solution energies by 0.01 eV on average (0.3% of their size, and 0.03 eV at most).", "doubts": ["Some of these results are doubtful; see the notes after them."], "host": {"name": "Ni₂Al₃", "structure": "Ni₂Al₃ type", "space_group": "P-3m1 (164)", "r²SCAN lattice constants, Å": [4.005, 4.005, 4.869], "r²SCAN bulk modulus, GPa": 145, "supercell": "90 sites, at least 11.96 Å from their images", "formation energy, eV per atom": {"r²SCAN": -0.64, "PBEsol": -0.62, "RPBE": -0.6, "optB86b-vdW": -0.62}, "r²SCAN mean Bader charges, e": {"Ni": -2.75, "Al": 1.83}, "r²SCAN chemical potentials, in eV from the pure elements'": {"Ni-rich": {"Ni": 0.0, "Al": -1.06}, "Al-rich": {"Ni": -1.6, "Al": 0.0}}}, "sites": {"on the Ni site": {"solution energy, eV": {"against pure Ni": {"r²SCAN": 0.72, "PBEsol": 0.68, "RPBE": 0.71, "optB86b-vdW": 0.75}, "Ni-rich": {"r²SCAN": 0.72, "PBEsol": 0.68, "RPBE": 0.71, "optB86b-vdW": 0.75}, "Al-rich": {"r²SCAN": -0.88, "PBEsol": -0.87, "RPBE": -0.78, "optB86b-vdW": -0.8}}, "agreement": "r²SCAN, PBEsol, RPBE and optB86b-vdW put its value against pure Ni from 0.68 to 0.75 eV, a spread of 10% of r²SCAN's value.", "in r²SCAN": {"guest's nearest atoms' distances, Å": {"Al": [2.47, 2.55, 2.55, 2.55, 2.59, 2.62, 2.62, 2.62], "Ni": [2.78, 2.78, 2.78]}, "guest's Bader charge, e": -3.03, "guest's Bader volume, Å³": 29.6, "guest's moment, μB": 0.0, "relaxation volume, Å³": 9.4, "those distances in the perfect crystal, Å": {"Al": [2.42, 2.42, 2.42, 2.42, 2.44, 2.52, 2.52, 2.52], "Ni": [2.72, 2.72, 2.72]}, "guest's distance from the site, Å": 0.08, "largest move of a host atom, Å": 0.13, "strain energy of the fixed cell, eV": 0.03, "atoms around the guest (x y z from it, Å)": "Al 0.00 0.00 2.47; Al 0.00 -2.39 -0.89; Al -2.07 1.20 -0.89; Al 2.07 1.20 -0.89; Al 0.00 0.00 -2.59; Al -2.11 -1.22 0.96; Al 0.00 2.44 0.96; Al 2.11 -1.22 0.95; Ni -2.02 -1.16 -1.52; Ni 0.00 2.33 -1.52; Ni 2.02 -1.16 -1.52"}}, "on the Al site": {"solution energy, eV": {"against pure Al": {"r²SCAN": 1.19, "PBEsol": 0.97, "RPBE": 0.98, "optB86b-vdW": 1.02}, "Ni-rich": {"r²SCAN": 0.12, "PBEsol": -0.07, "RPBE": -0.01, "optB86b-vdW": -0.01}, "Al-rich": {"r²SCAN": 1.19, "PBEsol": 0.97, "RPBE": 0.98, "optB86b-vdW": 1.02}}, "agreement": "r²SCAN, PBEsol, RPBE and optB86b-vdW put its value against pure Al from 0.97 to 1.19 eV, a spread of 18% of r²SCAN's value.", "in r²SCAN": {"guest's nearest atoms' distances, Å": {"Ni": [2.54, 2.57, 2.64, 2.64, 2.64], "Al": [2.63, 2.63, 2.63, 2.88, 2.88, 2.88]}, "guest's Bader charge, e": -1.38, "guest's Bader volume, Å³": 23.9, "guest's moment, μB": 0.0, "relaxation volume, Å³": 3.7, "those distances in the perfect crystal, Å": {"Ni": [2.42, 2.44, 2.52, 2.52, 2.52], "Al": [2.73, 2.73, 2.73, 2.88, 2.88, 2.88]}, "guest's distance from the site, Å": 0.08, "largest move of a host atom, Å": 0.17, "strain energy of the fixed cell, eV": 0.01, "atoms around the guest (x y z from it, Å)": "Ni 0.00 0.00 2.54; Ni 0.00 0.00 -2.57; Al -1.95 1.13 1.36; Al 1.95 1.13 1.36; Al 0.00 -2.25 1.36; Ni 2.07 1.19 -1.12; Ni -2.07 1.19 -1.12; Ni 0.00 -2.39 -1.12; Al 0.00 2.29 -1.75; Al -1.98 -1.14 -1.75; Al 1.98 -1.14 -1.75", "each Wyckoff site's energy over the lowest, with the quicker settings, eV": [["1a", 0.55], ["2d", 0.0]]}}}, "compared": {"Ni-rich": {"lowest of these sites": {"r²SCAN": "Al site", "PBEsol": "Al site", "RPBE": "Al site", "optB86b-vdW": "Al site"}, "each route's highest saddle over the guest on its lowest site, eV": {"by Ni vacancies": {"r²SCAN": 5.49, "PBEsol": 5.39, "RPBE": 5.06, "optB86b-vdW": 5.23}, "by Al vacancies": {"r²SCAN": 2.98, "PBEsol": 2.94, "RPBE": 2.49, "optB86b-vdW": 2.7}}, "lowest of these routes": {"r²SCAN": "by Al vacancies", "PBEsol": "by Al vacancies", "RPBE": "by Al vacancies", "optB86b-vdW": "by Al vacancies"}}, "Al-rich": {"lowest of these sites": {"r²SCAN": "Ni site", "PBEsol": "Ni site", "RPBE": "Ni site", "optB86b-vdW": "Ni site"}, "each route's highest saddle over the guest on its lowest site, eV": {"by Ni vacancies": {"r²SCAN": 3.29, "PBEsol": 3.09, "RPBE": 2.85, "optB86b-vdW": 2.93}, "by Al vacancies": {"r²SCAN": 6.11, "PBEsol": 5.82, "RPBE": 5.25, "optB86b-vdW": 5.54}}, "lowest of these routes": {"r²SCAN": "by Ni vacancies", "PBEsol": "by Ni vacancies", "RPBE": "by Ni vacancies", "optB86b-vdW": "by Ni vacancies"}}}, "notes_on_the_results": {"doubts": ["The route by Ni vacancies has doubts, which its own record lists.", "The route by Al vacancies has doubts, which its own record lists."]}, "run_times": ["r²SCAN relaxation of the perfect supercell, in our DFT code (90 atoms): 26 s on 16 vCPUs (AMD EPYC).", "r²SCAN single points at the full cutoff, on the fine mesh with a search for lower electronic states, and on the coarse mesh, in our DFT code, 3 runs (90 atoms): 25 to 31 s each on one H100.", "single points in PBEsol, RPBE, optB86b-vdW, in our DFT code, 3 runs (90 atoms): 9 to 19 s each on one H100.", "relaxations of a reference crystal or molecule in each functional, in our DFT code, 8 runs (1 to 5 atoms): 6 to 34 s each on 8 vCPUs (AMD EPYC, Intel Xeon).", "a search for single sites' forms with the learned potential PET-MAD-S 1.6, which only proposes structures, 2 runs (90 atoms): 80 to 165 s each on 4 vCPUs (AMD EPYC).", "r²SCAN relaxations of one site, in our DFT code, 2 runs (90 atoms): 29 to 57 s each on 8 vCPUs (AMD EPYC)."]}